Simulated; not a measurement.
{"formula": "KBaYSi2O7", "space_group": "P2_1/c", "property": "point defect", "of": {"defect": "N on O's site", "site": ["O", "4e", 0.1777, 0.7029, 0.7638]}, "method": {"name": "r²SCAN supercell at one k-point, searched from several starting structures in PBEsol, relaxed in VASP, given its energies by single points in our DFT code, corrected for its size, and set against HSE06's band edges", "program": "VASP 6.6.1 for the supercells' structures, with our DFT code for their energies, our DFT code for the band edges and the permittivity, and pydefect 0.10.1 for the correction", "known_error": "Twenty-four acceptors' levels were 0.26 eV from measured ones on average, and mostly too deep; formation energies were 0.5 eV off for Schottky and Frenkel pairs, nearly all in halides, and a like calculation of neutral oxygen vacancies was 0.8 eV off. All those tests but the oxygen vacancies' had VASP's energies for the supercells, and not our DFT code's. The cells weren't relaxed again in our DFT code, which would usually change the energies only slightly. A capture's relaxation and emission peak are more sensitive to that."}, "notes": ["Charges from +1 to −1 were calculated, in a supercell of 96 atoms whose images lie 11.3 Å apart. There, at one mean-value k-point, away from Γ, VASP relaxed eleven defect structures with PBEsol, and then, with r²SCAN, the best at each charge that the defect held. A relaxation stops, often at its first step in the second functional, once it is predicted to gain under 4 meV more in the first or 8 meV in the second, and that gain is counted. One that runs out of steps may have up to 50 meV left. The size correction (after Kumagai and Oba) uses a static permittivity of 9.0 to 11.9 by axis. Of three sites it is on the one that is lowest at a charge of −1, by 0.47 and 0.47 eV in PBEsol. Its other charges were started only there, and on another site its levels may differ. Of the seven sites that O has, only three were calculated.", "The remaining notes are on the crystal's structure and ground state.", "The gap in r²SCAN is typically 20 to 30% too narrow, by our tests."], "caution": "Some of these results are doubtful; see the notes after them.", "structure": {"cell": {"a": 9.78, "b": 5.729, "c": 14.237, "beta": 117.01}, "sites": [["K", "4e", 0.0041, 0.2347, 0.1351], ["Ba", "4e", 0.4648, 0.2309, 0.328], ["Y", "4e", 0.2612, 0.2406, 0.5218], ["Si", "4e", 0.171, 0.7447, 0.1464], ["Si", "4e", 0.3265, 0.7287, 0.3786], ["O", "4e", 0.0088, 0.2404, 0.4361], ["O", "4e", 0.1777, 0.7029, 0.7638], ["O", "4e", 0.2577, 0.0013, 0.6513], ["O", "4e", 0.2639, 0.5395, 0.6271], ["O", "4e", 0.2998, 0.0347, 0.9083], ["O", "4e", 0.3239, 0.5807, 0.9612], ["O", "4e", 0.4798, 0.7431, 0.3613]], "relaxed_in": "r²SCAN", "starting_structure": "a measured one from the Crystallography Open Database"}, "values": {"host_band_gap_eV": 6.49, "stable_charges": [0, -1], "further_charges_may_be_stable": true, "transition_levels": [{"charges": "0/-1", "above_valence_band_eV": 2.69, "below_conduction_band_eV": 3.8}], "formation_energy_with_fermi_level_at_valence_band_top_eV": {"0": 2.04, "-1": 4.72}, "formation_energy_with_fermi_level_in_mid_gap_eV": 1.48, "growth_for_these_energies": {"favours_the_defect": "most", "chemical_potentials_from_elements_at_0_K_eV": {"N": -1.03, "O": -4.19}, "in_equilibrium_with": ["N₂ gas at 1000 K and 1 bar", "solid Ba₂SiO₄ from the Materials Project", "solid K₃YSi₂O₇ (structure by analogy)", "solid Y₂O₃ from the Materials Project", "solid BaSi₂O₂N₂ from the Materials Project"]}, "unpaired_electrons": {"0": 1, "-1": 0}, "capture_of_a_carrier": {"charge_before": 0, "captures": "electron", "zero_phonon_line_eV": 3.8, "relaxation_energy_eV": 1.34, "mean_phonon_energy_meV": 80, "huang_rhys_factor": null, "classical_barrier_to_nonradiative_capture_eV": null, "emission_peak_if_radiative_eV": 2.46, "emission_width_at_300_K_eV": 0.81}}, "ground_state": {"method": "r²SCAN", "program": "our DFT code", "energy_above_hull_meV_per_atom": 0, "magnetic_order": "none"}, "notes_on_the_results": {"notes": ["Aligned by the mean electrostatic potential, HSE06's valence-band top lies 0.79 eV below r²SCAN's, and its conduction-band bottom 0.22 eV above r²SCAN's, whose gap is 5.47 eV with the supercell's settings. Unless it is said below, a deep level stays put while those edges move, so its depth changes by that edge's shift.", "The formation energies and levels are from single points in our DFT code with r²SCAN, at the same k-point, on the structures that VASP relaxed: the perfect cell's and the defect's at charges of +1, 0 and −1. The elements' energies are our DFT code's too, as the chemical potentials are. The structures, the spins, the orbitals that decide which states count and the relaxation that follows a capture are VASP's. So are r²SCAN's own gap and band edges above.", "At a charge of −1, it has 2 Si at 1.68 Å, where O had 2 Si at 1.67 Å. At a charge of 0, with one unpaired electron and 70% of the atoms' spin on one N, it has 2 Si at 1.74 Å, where O had 2 Si at 1.67 Å. At a charge of +1, it has 2 Si at 1.74 Å, where O had 2 Si at 1.67 Å.", "At a charge of 0 the defect can capture an electron from the conduction-band bottom, which frees 3.80 eV. The atoms then move, by 2.7 amu^½ Å in mass-weighted distance, and give 1.34 eV to phonons, so the emission peaks at 2.46 eV. Of that relaxation, 0.43 eV is the correction for the cell's size, mostly for the ions' polarisation beyond it. The motion and its forces are only those within the cell. By the forces that set off that motion, the phonons' mean energy is 80 meV. That makes the band 0.77 eV wide at half its height in the cold, and 0.81 eV at 300 K. The classical barrier to capture and the Huang–Rhys factor are too sensitive to the small forces that were left on the initial structure to be given. Any error in HSE06's gap passes into these energies. Stiff modes rule the phonons' mean energy, so a Huang–Rhys factor made from it would be a lower bound. In our tests in GaN, this method's emission peaks were 0.15 to 0.9 eV too low.", "At a charge of +1, but for the move of the valence-band top to HSE06's, holes are bound hardly more deeply than in the perfect crystal, if at all, and may lie on the host. So that charge isn't counted. Whether a charge more positive than 0 is stable isn't known, since that turns on an energy that this method can't give.", "These numbers aren't settled, and are only for information. With the Fermi level at the valence-band top, the formation energy came out at 1.62 eV at a charge of +1. Counted from the valence-band top, the runs put the level (+1/0) at 0.42 eV.", "N₂ and O₂ are taken as no richer than at 1000 K and 1 bar, and all else is at 0 K. With the Fermi level less than 1.76 eV below the conduction-band bottom its energy is below zero, so it would form until it had pushed the Fermi level back.", "Only the nearest neighbours are listed, so longer bonds may be left out. HSE06 often makes so wide a gap too narrow, by a few tenths of an eV or, in the widest, by over 2 eV, so levels may lie further from one edge or both than is given, and one just inside the true gap may be missed. The edges' error also passes into the formation energies of charged states, and of those with a shallow or localised carrier."]}, "run_times": {"this_property": ["Our DFT code, r²SCAN single point (48 atoms, 18 k-points): 10 s on 16 vCPUs (AMD EPYC).", "Our DFT code, HSE06 single point (48 atoms, 8 k-points): 2.5 min on 32 vCPUs (AMD EPYC).", "Our DFT code, r²SCAN single point with band energies (48 atoms, 30 k-points, bands at 4 k-points): 16 s on 16 vCPUs (AMD EPYC).", "Our DFT code, r²SCAN DFPT Γ-point phonons, permittivity and Born charges with their ground state (48 atoms, 18 k-points, further k-points of its own for the field's response): 2.6 min on 16 vCPUs (AMD EPYC).", "pydefect, finite-size charge corrections, 12 runs: 2 to 4 s each on 4 vCPUs (Intel Xeon), summing to 30 s.", "Our DFT code, r²SCAN single point, 4 runs (96 atoms, 1 k-point): from 39 s to 62 s (spin-polarised) on 4 vCPUs (Intel Xeon), summing to 3.3 min.", "Its runs, timed or not, include those on the perfect crystal, and any on an element, but not those behind its hull of competing phases."]}}